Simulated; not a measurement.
{"formula": "Li7SbO6", "space_group": "R3", "property": "infrared spectrum", "method": {"name": "r²SCAN, from the harmonic vibrations at Γ and the Born charges", "program": "dft", "known_error": "In our tests of r²SCAN on 200 measured infrared and Raman lines of 41 crystals, half of the frequencies were within 1.6% and nine in ten within 7%, soft ones worst, but no intensity was compared with a measurement."}, "notes": ["By symmetry, the optical modes are 13A + 13E, seen in both Raman and infrared spectra.", "Only a few kinds of bond are examined in naming a mode's motion, so it may also stretch others.", "The lines are at their harmonic, transverse frequencies. Stability away from Γ wasn't calculated. Intensities are areas, averaged over directions and for a mole of the formula as it's written. A relative one has the largest as 100. Brackets give the direction of the field that is absorbed. Only the main shares of the kinetic energy are given.", "The values leave out spin–orbit coupling.", "The remaining notes are on the crystal's structure and ground state.", "A real form can lie above another if it is made at high pressure or temperature. DFT can also misrank two forms, as r²SCAN puts rutile above anatase, and hcp Co above bcc.", "The gap in r²SCAN is typically 20 to 30% too narrow, by our tests."], "values": {"infrared_active_lines": 26, "strongest_line_cm-1": 343, "its_intensity_km_per_mol": 1074, "total_intensity_km_per_mol": 7450, "highest_polar_longitudinal_frequency_cm-1": 784, "lines": [{"frequency_cm-1": 191, "symmetry": "E (⊥ c)", "relative_intensity": 23, "raman_active": true, "kinetic_energy": "O 63%, Li 37%"}, {"frequency_cm-1": 243, "symmetry": "E (⊥ c)", "relative_intensity": 3, "raman_active": true, "kinetic_energy": "Li 53%, O 32%, Sb 15%"}, {"frequency_cm-1": 247, "symmetry": "A (∥ c)", "relative_intensity": 14, "raman_active": true, "kinetic_energy": "Li 62%, O 29%"}, {"frequency_cm-1": 277, "symmetry": "E (⊥ c)", "relative_intensity": 4, "raman_active": true, "kinetic_energy": "Li 61%, O 33%"}, {"frequency_cm-1": 307, "symmetry": "E (⊥ c)", "relative_intensity": 24, "raman_active": true, "kinetic_energy": "Li 54%, O 37%"}, {"frequency_cm-1": 324, "symmetry": "A (∥ c)", "relative_intensity": 9, "raman_active": true, "kinetic_energy": "O 57%, Li 34%"}, {"frequency_cm-1": 343, "symmetry": "A (∥ c)", "relative_intensity": 100, "raman_active": true, "kinetic_energy": "O 61%, Li 23%, Sb 16%"}, {"frequency_cm-1": 346, "symmetry": "E (⊥ c)", "relative_intensity": 10, "raman_active": true, "kinetic_energy": "Li 51%, O 43%", "motion": "stretches Li–O"}, {"frequency_cm-1": 359, "symmetry": "A (∥ c)", "relative_intensity": 23, "raman_active": true, "kinetic_energy": "O 87%"}, {"frequency_cm-1": 386, "symmetry": "A (∥ c)", "relative_intensity": 5, "raman_active": true, "kinetic_energy": "Li 61%, O 31%"}, {"frequency_cm-1": 389, "symmetry": "E (⊥ c)", "relative_intensity": 41, "raman_active": true, "kinetic_energy": "Li 63%, O 31%"}, {"frequency_cm-1": 432, "symmetry": "E (⊥ c)", "relative_intensity": 66, "raman_active": true, "kinetic_energy": "O 61%, Li 39%", "motion": "stretches Li–O"}, {"frequency_cm-1": 439, "symmetry": "A (∥ c)", "relative_intensity": 17, "raman_active": true, "kinetic_energy": "Li 70%, O 29%", "motion": "stretches Li–O"}, {"frequency_cm-1": 445, "symmetry": "A (∥ c)", "relative_intensity": 21, "raman_active": true, "kinetic_energy": "Li 77%, O 22%", "motion": "stretches Li–O"}, {"frequency_cm-1": 449, "symmetry": "E (⊥ c)", "relative_intensity": 67, "raman_active": true, "kinetic_energy": "O 59%, Li 41%", "motion": "stretches Li–O"}, {"frequency_cm-1": 477, "symmetry": "A (∥ c)", "relative_intensity": 0, "raman_active": true, "kinetic_energy": "Li 60%, O 37%"}, {"frequency_cm-1": 483, "symmetry": "E (⊥ c)", "relative_intensity": 37, "raman_active": true, "kinetic_energy": "Li 73%, O 27%", "motion": "stretches Li–O"}, {"frequency_cm-1": 519, "symmetry": "A (∥ c)", "relative_intensity": 0, "raman_active": true, "kinetic_energy": "Li 76%, O 23%"}, {"frequency_cm-1": 539, "symmetry": "E (⊥ c)", "relative_intensity": 20, "raman_active": true, "kinetic_energy": "O 81%, Li 19%"}, {"frequency_cm-1": 574, "symmetry": "A (∥ c)", "relative_intensity": 11, "raman_active": true, "kinetic_energy": "Li 73%, O 26%", "motion": "stretches Li–O"}, {"frequency_cm-1": 576, "symmetry": "E (⊥ c)", "relative_intensity": 34, "raman_active": true, "kinetic_energy": "Li 83%, O 16%", "motion": "stretches Li–O"}, {"frequency_cm-1": 581, "symmetry": "A (∥ c)", "relative_intensity": 25, "raman_active": true, "kinetic_energy": "Li 68%, O 32%"}, {"frequency_cm-1": 599, "symmetry": "E (⊥ c)", "relative_intensity": 56, "raman_active": true, "kinetic_energy": "O 46%, Li 46%"}, {"frequency_cm-1": 615, "symmetry": "A (∥ c)", "relative_intensity": 7, "raman_active": true, "kinetic_energy": "Li 49%, O 46%"}, {"frequency_cm-1": 656, "symmetry": "E (⊥ c)", "relative_intensity": 70, "raman_active": true, "kinetic_energy": "Li 63%, O 36%", "motion": "stretches Li–O"}, {"frequency_cm-1": 700, "symmetry": "A (∥ c)", "relative_intensity": 8, "raman_active": true, "kinetic_energy": "O 83%, Li 15%"}]}, "structure": {"cell": {"a": 5.535, "c": 14.513}, "sites": [["Li", "3a", 0, 0, 0], ["Li", "9b", 0.0058, 0.3906, 0.4609], ["Li", "9b", 0.0161, 0.7322, 0.565], ["Sb", "3a", 0, 0, 0.3475], ["O", "9b", 0.0484, 0.6738, 0.0962], ["O", "9b", 0.0573, 0.3538, 0.9325]], "relaxed_in": "r²SCAN", "starting_structure": "a calculated one from the Materials Project"}, "ground_state": {"method": "r²SCAN", "program": "dft", "energy_above_hull_meV_per_atom": 23, "magnetic_order": "none"}, "notes_on_the_results": {"notes": ["The Born charges, as means over directions and each element's atoms, are 1.01 for Li, 4.13 for Sb and −1.86 for O. A line's dipole needn't follow from the mean Born charges, since their principal values run from −2.43 to −1.48 for O.", "The remaining notes are on the crystal's structure and ground state.", "Another structure of this formula, one from the Materials Project in space group P1, lies 17 meV per atom below the crystal."]}, "run_times": {"this_property": ["r²SCAN DFPT Γ-point phonons, permittivity and Born charges with their ground state (14 atoms, 4×4×4 k-mesh, further k-points of its own for the field's response): 16 s on 16 vCPUs (AMD EPYC)."]}}